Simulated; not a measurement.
{"material": "amorphous SiO₂/largely crystalline HfO₂ with an oxide layer of Tb, at 10.9×10¹⁴ cations/cm²", "family": "thinner and thicker dipole layers between amorphous silica and largely crystalline hafnia", "design": {"dopant": "Tb", "codopant": null, "share": 50, "cations": 12}, "added_cations_1e14_per_cm2": {"Tb": 10.88}, "method": "Learned potentials made this structure. NEP89 quenched the two films, and PET-MAD relaxed them, and then, with every mass set to 25 u, melted the middle of the stack at 5000 K, held it at 3200 K for 4.5 ps, cooled it to 1400 K in 9 ps and then to 100 K, and relaxed it. r²SCAN in our DFT code at 500 eV (PAW, Γ point, dipole correction) then relaxed it for up to 12 steps, towards 0.12 eV/Å. Atoms tagged 0 stayed where the potentials put them, and those tagged 2 moved as one body. The undoped stacks' and crystalline oxides' values were calculated beforehand in our DFT code, with the same PAW files. A threshold shift is the vacuum step of a blank, which is the same stack with a layer of HfO₂, less this stack's. The learned potential is poor for open 4f shells, so it melted Y in place of Tb, and only the DFT relaxation tells the two apart. There Tb is trivalent, with its 4f electrons held in the core, so their levels are left out of the gap. The blank's layer has as many cations as this one. What HSE06 adds to the blank is taken from a blank with eight. No cell was tested for whether bonds still join the silica to the hafnia.", "check_against_measurements": "At this dose the method failed its check. With La, Al and Y, mean shifts from the blank were 0.37 V off, where predicting no shift gives 0.29, though the three came out in the measured order. From the stack with no layer, which wasn't the check's zero, they were 0.20 V off. The measured values were interpolated or scaled from other doses, and the other elements and quantities are unchecked at this one. No measured shift was compared for Tb.", "limits": "There is no silicon channel, gate metal or fixed charge, and the layer was put at the interface by hand. The potentials have no explicit long-range electrostatics. PET-MAD's energies favour large dipoles more than r²SCAN's do, so it probably exaggerates differences between layers. The slab's free faces can set its gap. The melt's height is fixed by an assumed volume for each oxide, which the added thickness mostly repeats.", "note": "This is one small glass. Its step scatters from glass to glass by 0.6 to 1.2 V, depending on the layer, so only the mean of many is a prediction. A state's shares are as our DFT code divides it among the atoms, and another division would give other shares.", "caution": "Some of these results are doubtful; see the notes after them.", "zero_of_the_shifts": "The blank only adds HfO₂ to HfO₂, which should shift nothing, yet its vacuum step lies 0.41 ± 0.05 V from that of the stack with no layer, for an unknown cause. So the zero of these shifts is unsure by about that much, and those from the blank were mostly more negative than the measured ones.", "threshold_shift_of_all_cells_V": {"mean": -0.633, "standard_error": 0.089, "cells": 128, "mean_from_the_stack_with_no_layer": -0.223}, "r2SCAN": {"vacuum_step_hafnia_less_silica_eV": -2.007, "slab_gap_eV": 3.936, "highest_filled_state_shares": {"Si": 0.02, "O": 0.95, "Hf": 0.0, "Tb": 0.03}, "lowest_empty_state_shares": {"Si": 0.0, "O": 0.41, "Hf": 0.59, "Tb": 0.01}, "threshold_shift_V": 0.036, "largest_force_left_eV_per_angstrom": 0.095, "dopants": {"Tb": {"effective_coordination_number": 4.86, "oxygen_bond_angstrom": 2.248, "share_of_its_oxygens_on_Si": 0.52, "share_of_its_oxygens_on_Hf": 0.3}}, "Si_O_Si_bridges": 40, "oxygens_on_one_Si": 16, "O_O_bonds": 0}, "structure_from_the_learned_potentials": {"cell_angstrom": [10.5, 10.5, 30.0], "elements": "Si O Si O O Si Si O Si O O O O Si O Si O O O O Si O Si O O Si Si Si O O O O Si O O Si O O O Si O O O Si O Si O O O O O O O Si Si O O O O O O O Si Si Si O Si O O Si O O O Hf O O O Hf Hf O Hf O O O O O O O O O O Hf O O O Hf O O O Hf O O O O O Hf O O O Hf O Hf O Hf Hf O Hf O O O O O Hf Hf O Hf Hf O O O Hf O Hf Hf O O Hf O O O Hf O Hf Hf O Tb O O Tb Tb Tb O Tb O Tb O O O O Tb O O O O Tb O Tb O O O Tb O Tb Tb", "tags": "000011000110111111111010000111101010110101001101010011001110000000001100122111212212122122211111112122112221221221221211122211112212211221222111111111111111111111111111111111", "positions_angstrom": [[4.75, 7.036, 8.475], [2.42, 5.132, 5.729], [0.911, 1.338, 5.994], [9.968, 1.146, 5.225], [1.218, 4.489, 12.824], [7.404, 5.73, 9.231], [4.015, 5.354, 6.107], [6.361, 6.863, 8.685], [9.177, 10.267, 5.658], [10.462, 8.676, 9.667], [4.461, 1.432, 11.612], [8.077, 5.046, 7.828], [3.912, 3.522, 13.114], [4.13, 0.312, 10.48], [6.932, 4.489, 10.122], [9.772, 9.815, 10.602], [2.667, 4.839, 10.325], [8.315, 9.183, 10.993], [4.363, 0.911, 9.015], [2.4, 8.328, 9.167], [1.492, 4.712, 9.246], [4.184, 5.686, 7.716], [3.386, 8.402, 10.503], [8.884, 2.545, 7.94], [4.571, 6.675, 5.319], [6.017, 2.934, 6.082], [1.333, 4.062, 6.323], [9.325, 7.839, 14.278], [2.75, 7.847, 11.934], [5.841, 8.038, 15.146], [4.8, 9.329, 10.582], [9.097, 10.41, 7.298], [1.797, 7.39, 15.464], [2.568, 8.235, 5.338], [2.64, 10.19, 10.818], [8.727, 3.839, 6.967], [10.388, 10.259, 12.046], [6.918, 1.203, 9.636], [7.56, 3.459, 5.877], [8.219, 7.667, 11.576], [10.188, 4.301, 6.33], [8.122, 6.759, 14.762], [1.618, 2.688, 5.488], [0.97, 7.788, 8.691], [0.838, 6.177, 8.873], [0.726, 3.39, 11.69], [4.386, 8.223, 7.415], [1.96, 2.313, 11.659], [6.209, 0.022, 7.334], [9.652, 0.746, 9.751], [0.701, 8.116, 7.156], [10.209, 9.089, 5.138], [0.345, 3.898, 10.15], [3.313, 2.103, 12.557], [6.171, 10.5, 5.704], [0.667, 1.459, 7.594], [8.321, 6.61, 10.35], [5.716, 5.668, 13.95], [4.227, 7.025, 10.017], [5.818, 1.536, 5.243], [7.659, 10.104, 5.128], [1.819, 3.884, 7.844], [4.148, 8.184, 5.792], [5.887, 1.155, 8.444], [1.2, 8.951, 5.852], [4.926, 4.071, 5.69], [9.696, 1.158, 8.184], [5.078, 9.391, 5.203], [9.496, 7.533, 12.686], [6.545, 7.039, 14.089], [1.77, 10.483, 5.864], [5.759, 2.565, 7.653], [4.109, 0.843, 20.426], [4.213, 2.452, 24.448], [0.212, 9.456, 22.859], [5.47, 0.198, 16.353], [6.495, 2.436, 19.194], [5.184, 9.432, 20.609], [6.879, 7.702, 23.345], [1.372, 4.253, 21.157], [4.215, 5.95, 24.446], [3.07, 0.702, 24.869], [6.549, 9.461, 19.178], [5.512, 7.7, 24.817], [9.333, 4.198, 20.978], [0.215, 5.954, 22.859], [5.463, 9.454, 22.861], [1.258, 9.369, 19.201], [0.26, 4.202, 24.814], [7.989, 2.452, 23.056], [7.991, 5.952, 23.054], [2.556, 7.684, 19.346], [6.526, 7.728, 21.156], [9.325, 7.64, 21.007], [2.692, 4.158, 17.188], [5.168, 5.934, 20.646], [2.438, 7.581, 16.985], [9.376, 0.744, 21.015], [8.319, 4.202, 24.867], [10.469, 5.938, 20.766], [5.46, 2.453, 22.86], [3.071, 7.703, 24.868], [0.065, 2.003, 14.995], [1.383, 7.682, 21.152], [0.21, 2.451, 22.856], [9.464, 2.451, 24.444], [3.068, 4.203, 24.872], [4.031, 7.685, 20.802], [5.51, 4.201, 24.817], [9.467, 9.451, 24.447], [6.581, 0.679, 21.188], [9.464, 5.951, 24.444], [0.263, 0.703, 24.816], [7.882, 4.207, 19.512], [1.628, 4.202, 23.343], [2.741, 9.453, 23.057], [2.442, 4.332, 19.173], [5.463, 5.952, 22.86], [7.932, 7.699, 17.474], [7.868, 4.106, 17.44], [4.086, 4.006, 20.389], [8.321, 0.704, 24.871], [4.215, 9.452, 24.446], [6.878, 0.702, 23.346], [9.171, 2.458, 19.16], [10.457, 9.425, 20.785], [7.873, 7.714, 19.513], [2.238, 8.783, 14.761], [2.738, 2.453, 23.058], [2.742, 5.951, 23.057], [5.31, 2.432, 20.817], [5.511, 0.704, 24.818], [1.627, 0.701, 23.342], [2.437, 0.539, 19.264], [1.276, 5.991, 19.174], [7.99, 9.452, 23.063], [1.63, 7.702, 23.343], [1.37, 0.662, 21.166], [8.321, 7.699, 24.871], [0.262, 7.703, 24.815], [6.877, 4.202, 23.343], [9.045, 9.439, 19.316], [7.965, 0.649, 19.532], [0.053, 2.466, 20.753], [1.515, 2.468, 19.268], [3.573, 9.764, 16.434], [2.517, 6.022, 14.894], [2.913, 1.073, 13.745], [9.018, 5.888, 16.846], [6.086, 3.488, 13.897], [9.364, 2.5, 16.768], [3.796, 9.325, 18.857], [7.261, 9.415, 16.384], [9.108, 5.919, 19.113], [1.505, 3.68, 15.088], [6.583, 5.919, 19.29], [10.466, 4.398, 16.322], [3.87, 6.026, 18.861], [6.92, 7.55, 12.573], [1.878, 9.831, 12.818], [5.16, 3.749, 15.922], [9.839, 2.69, 12.112], [7.292, 2.285, 12.572], [2.605, 0.84, 17.347], [3.12, 5.593, 12.207], [8.843, 9.342, 14.661], [9.007, 1.313, 13.601], [0.103, 7.31, 15.246], [7.658, 2.31, 15.244], [8.006, 0.764, 17.472], [8.016, 2.722, 10.599], [6.553, 4.18, 21.202], [4.167, 5.547, 16.534], [6.188, 2.164, 16.94]]}, "structure_after_r2SCAN": {"cell_angstrom": [10.5, 10.5, 30.0], "elements": "Si O Si O O Si Si O Si O O O O Si O Si O O O O Si O Si O O Si Si Si O O O O Si O O Si O O O Si O O O Si O Si O O O O O O O Si Si O O O O O O O Si Si Si O Si O O Si O O O Hf O O O Hf Hf O Hf O O O O O O O O O O Hf O O O Hf O O O Hf O O O O O Hf O O O Hf O Hf O Hf Hf O Hf O O O O O Hf Hf O Hf Hf O O O Hf O Hf Hf O O Hf O O O Hf O Hf Hf O Tb O O Tb Tb Tb O Tb O Tb O O O O Tb O O O O Tb O Tb O O O Tb O Tb Tb", "tags": "000011000110111111111010000111101010110101001101010011001110000000001100122111212212122122211111112122112221221221221211122211112212211221222111111111111111111111111111111111", "positions_angstrom": [[4.75, 7.036, 8.475], [2.42, 5.132, 5.729], [0.911, 1.338, 5.994], [9.968, 1.146, 5.225], [1.049, 4.432, 12.695], [7.338, 5.683, 9.173], [4.015, 5.354, 6.107], [6.361, 6.863, 8.685], [9.177, 10.267, 5.658], [10.457, 8.656, 9.682], [4.298, 1.428, 11.674], [8.077, 5.046, 7.828], [3.527, 3.286, 13.319], [4.059, 0.326, 10.485], [6.742, 4.491, 10.042], [9.548, 9.759, 10.447], [2.673, 4.74, 10.338], [8.09, 9.086, 10.625], [4.379, 0.943, 9.052], [2.4, 8.351, 9.11], [1.507, 4.685, 9.251], [4.184, 5.686, 7.716], [3.356, 8.394, 10.457], [8.884, 2.545, 7.94], [4.571, 6.675, 5.319], [6.017, 2.934, 6.082], [1.333, 4.062, 6.323], [8.92, 7.694, 14.035], [2.612, 7.832, 11.821], [5.384, 7.767, 14.752], [4.728, 9.35, 10.645], [9.097, 10.41, 7.298], [1.345, 7.271, 15.164], [2.568, 8.235, 5.338], [2.551, 10.227, 10.7], [8.727, 3.839, 6.967], [9.981, 10.185, 11.952], [6.958, 1.146, 9.59], [7.56, 3.459, 5.877], [8.039, 7.624, 11.325], [10.188, 4.301, 6.33], [7.695, 6.549, 14.331], [1.618, 2.688, 5.488], [0.97, 7.788, 8.691], [0.872, 6.176, 8.919], [0.572, 3.305, 11.624], [4.386, 8.223, 7.415], [1.681, 2.085, 11.801], [6.209, 0.022, 7.334], [9.623, 0.734, 9.72], [0.701, 8.116, 7.156], [10.209, 9.089, 5.138], [0.331, 3.811, 10.066], [3.07, 1.889, 12.642], [6.171, 10.5, 5.704], [0.667, 1.459, 7.594], [8.338, 6.478, 10.236], [5.26, 5.627, 13.185], [4.211, 7.039, 10.0], [5.818, 1.536, 5.243], [7.659, 10.104, 5.128], [1.819, 3.884, 7.844], [4.148, 8.184, 5.792], [5.887, 1.155, 8.444], [1.2, 8.951, 5.852], [4.926, 4.071, 5.69], [9.696, 1.158, 8.184], [5.078, 9.391, 5.203], [9.264, 7.513, 12.462], [6.149, 6.914, 13.62], [1.77, 10.483, 5.864], [5.759, 2.565, 7.653], [3.594, 0.758, 19.954], [3.686, 2.323, 23.944], [-0.315, 9.327, 22.356], [5.047, 0.188, 15.822], [6.009, 2.32, 18.733], [4.665, 9.333, 20.085], [6.352, 7.573, 22.841], [0.876, 4.134, 20.669], [3.688, 5.822, 23.943], [2.542, 0.574, 24.366], [6.036, 9.322, 18.644], [4.984, 7.572, 24.314], [8.843, 4.074, 20.524], [-0.312, 5.825, 22.356], [4.936, 9.326, 22.357], [0.744, 9.292, 18.687], [-0.267, 4.073, 24.31], [7.462, 2.323, 22.552], [7.464, 5.824, 22.55], [2.058, 7.607, 18.85], [6.015, 7.589, 20.648], [8.828, 7.516, 20.523], [2.483, 4.02, 16.76], [4.666, 5.838, 20.155], [1.978, 7.529, 16.648], [8.874, 0.586, 20.556], [7.792, 4.074, 24.364], [9.989, 5.816, 20.268], [4.933, 2.325, 22.357], [2.544, 7.574, 24.365], [-0.201, 1.809, 14.717], [0.872, 7.569, 20.647], [-0.318, 2.322, 22.353], [8.937, 2.322, 23.94], [2.541, 4.074, 24.368], [3.533, 7.601, 20.324], [4.983, 4.072, 24.313], [8.94, 9.323, 23.944], [6.058, 0.541, 20.692], [8.937, 5.822, 23.941], [-0.264, 0.575, 24.313], [7.397, 4.073, 19.075], [1.1, 4.074, 22.84], [2.214, 9.324, 22.554], [1.957, 4.22, 18.671], [4.936, 5.823, 22.356], [7.424, 7.494, 17.022], [7.505, 3.918, 17.042], [3.579, 3.878, 19.886], [7.794, 0.576, 24.368], [3.688, 9.324, 23.942], [6.35, 0.574, 22.842], [8.661, 2.298, 18.764], [9.95, 9.294, 20.276], [7.376, 7.565, 19.033], [1.655, 8.654, 14.409], [2.211, 2.324, 22.555], [2.215, 5.823, 22.554], [4.797, 2.326, 20.326], [4.984, 0.575, 24.315], [1.1, 0.573, 22.838], [1.947, 0.438, 18.771], [0.785, 5.872, 18.662], [7.462, 9.324, 22.56], [1.102, 7.574, 22.839], [0.874, 0.559, 20.664], [7.793, 7.571, 24.367], [-0.265, 7.575, 24.312], [6.35, 4.074, 22.839], [8.532, 9.302, 18.818], [7.462, 0.515, 19.082], [-0.435, 2.336, 20.271], [0.979, 2.378, 18.752], [3.07, 9.936, 15.74], [2.196, 5.988, 14.594], [2.746, 0.701, 13.723], [8.606, 5.697, 16.427], [5.835, 3.446, 13.476], [9.037, 2.323, 16.441], [3.288, 9.273, 18.418], [6.754, 9.295, 16.041], [8.606, 5.785, 18.679], [1.25, 3.493, 14.863], [6.063, 5.762, 18.776], [10.172, 4.228, 16.091], [3.377, 5.948, 18.444], [6.676, 7.582, 12.225], [1.504, 9.721, 12.519], [5.114, 4.008, 15.56], [9.641, 2.69, 11.991], [7.102, 2.258, 12.238], [2.183, 0.915, 16.895], [2.999, 5.602, 12.246], [8.4, 9.162, 14.447], [8.693, 1.19, 13.321], [-0.342, 7.097, 15.007], [7.347, 2.252, 14.865], [7.538, 0.657, 17.041], [8.001, 2.803, 10.388], [6.039, 4.063, 20.724], [3.886, 5.616, 16.208], [5.807, 2.152, 16.48]]}, "notes_on_the_results": {"known_limit": "Where our DFT code holds a lanthanide's 4f shell in the core, it uses pslibrary's PAW files with an added f projector. That projector was set by agreement with VASP, so a repeat in VASP isn't wholly independent. "}, "run_times": ["melt and quench of 2 cells with the learned potential PET-MAD, 64 runs (174 atoms): 2,714 to 5,619 s each on 4 vCPUs (AMD EPYC, Intel Xeon).", "r²SCAN relaxation in our DFT code, 128 runs (174 atoms): 144 to 793 s each on 16 vCPUs (AMD EPYC, Intel Xeon).", "HSE06 single point in our DFT code, 4 runs (174 atoms): 538 to 1,112 s each on 16 vCPUs (AMD EPYC, Intel Xeon)."]}